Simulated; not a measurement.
{"material": "amorphous Y₀.₉Hf₀.₁O₁.₅₅ on GaN", "family": "amorphous insulators on GaN and silicon carbide", "design": {"channel": "GaN", "host": "Y", "guest": "Hf", "share": 0.1, "nitrogen": 0}, "what": "one periodic stack of partly crystallised Y₀.₉Hf₀.₁O₁.₅₅ and GaN(0001), with two interfaces", "formula": "Ga120Hf4Y36H18N120O71", "method": "Quenched from the melt with the learned potential PET-MAD, and partly relaxed in r²SCAN with the channel's inner planes held. The barriers use this stack's line-up, HSE06 edges for the channel, and dielectric-dependent PBE0 edges for the vibrating glass. The channel is two mirrored halves, whose backs are capped with hydrogen and face each other across a gap.", "check_against_measurements": {"summary": "Barriers for holes were compared with 18 photoemission values from three groups, mostly of simple oxides on GaN. A change of insulator within one group's values was 0.63 eV off, against 1.03 eV for predicting no change, but among the metal oxides alone it was hardly better than predicting no change. Barriers for electrons failed the same check (1.6 eV off, no better than no change), and oxynitrides, the interface's own dipole and the other properties are unchecked.", "properties": {"barrier for holes": {"bar": "missed, with an error in a change of 0.63 eV, where 0.5 was allowed and predicting no change gives 1.03", "least_change_taken_as_resolved": "0.65 eV"}}, "failed": {"barrier for electrons": "an error in a change of 1.63 eV, against a bar of 0.50 and 1.60 for predicting no change"}}, "known_limit": "Against 12 measured cases on GaN and SiC, ten of this method's conduction edges were within about 0.8 eV, as often high as low. MgO's was about 3 eV too low, and that of an oxide of Al and Ti 1.5 eV too high. So a change in the barrier for electrons between insulators was no better than predicting none.", "caveats": ["By our own rule, a cell is partly crystallised if its cations' strongest Bragg peak is over half a perfect crystal's. Glassy ones have 0.15 to 0.4 of it, and some lie between.", "The hybrid's gaps of these glasses can miss those of real films by about 2 eV either way. Silica's is 9.9 eV against a measured 8.9 (Afanas'ev and Stesmans, 2000), and MgO's barriers on GaN are 2.3 eV for holes and 0.1 for electrons, against a measured 1.2 and 2.8 (Supardan and colleagues, 2019)."], "quench_ps": 13.8, "partly_crystallised": true, "strongest_bragg_peak_of_the_cations": 0.601, "barriers_ev": {"electrons": 1.6, "holes": 0.992}, "r2scan_gap_at_one_k_point_ev": 2.372, "largest_force_left_ev_angstrom": 0.397, "structure_from_learned_potential": {"lattice_angstrom": [[9.567, 5.524, 0.0], [-9.567, 5.524, 0.0], [0.0, 0.0, 46.129]], "sites_fractional": [["Ga", 0.0021, 0.5086, 0.6074], ["Ga", 0.1697, 0.8416, 0.6159], ["Ga", 0.0031, 0.0028, 0.6086], ["Ga", 0.1666, 0.332, 0.6091], ["Ga", 0.3351, 0.6693, 0.6095], ["Ga", 0.3375, 0.1711, 0.6067], ["Ga", 0.5011, 0.5016, 0.6007], ["Ga", 0.6665, 0.8363, 0.6123], ["Ga", 0.4998, 0.9963, 0.6093], ["Ga", 0.6728, 0.3382, 0.6067], ["Ga", 0.8351, 0.6696, 0.6092], ["Ga", 0.834, 0.1683, 0.6009], ["N", 0.1716, 0.6762, 0.5958], ["N", 0.335, 0.001, 0.5956], ["N", 0.1681, 0.1688, 0.5939], ["N", 0.3318, 0.4996, 0.5943], ["N", 0.5031, 0.8328, 0.5949], ["N", 0.5054, 0.3374, 0.5925], ["N", 0.6679, 0.6719, 0.595], ["N", 0.8325, 0.9993, 0.5948], ["N", 0.6655, 0.1656, 0.5936], ["N", 0.8357, 0.5059, 0.5932], ["N", 0.0033, 0.8357, 0.5958], ["N", 0.0019, 0.3372, 0.5943], ["Ga", 0.1682, 0.6702, 0.5533], ["Ga", 0.3322, 0.9979, 0.5531], ["Ga", 0.1667, 0.1667, 0.5519], ["Ga", 0.3316, 0.5005, 0.5514], ["Ga", 0.5007, 0.8331, 0.5527], ["Ga", 0.5003, 0.3323, 0.5505], ["Ga", 0.6692, 0.6696, 0.5518], ["Ga", 0.833, 0.9976, 0.5517], ["Ga", 0.6643, 0.1656, 0.5511], ["Ga", 0.8339, 0.5015, 0.5516], ["Ga", 0.0023, 0.8336, 0.5533], ["Ga", 0.0019, 0.3356, 0.5513], ["N", 0.0, 0.5, 0.5381], ["N", 0.1667, 0.8333, 0.5381], ["N", 0.0, 0.0, 0.5381], ["N", 0.1667, 0.3333, 0.5381], ["N", 0.3333, 0.6667, 0.5381], ["N", 0.3333, 0.1667, 0.5381], ["N", 0.5, 0.5, 0.5381], ["N", 0.6667, 0.8333, 0.5381], ["N", 0.5, 0.0, 0.5381], ["N", 0.6667, 0.3333, 0.5381], ["N", 0.8333, 0.6667, 0.5381], ["N", 0.8333, 0.1667, 0.5381], ["Ga", 0.0, 0.5, 0.4956], ["Ga", 0.1667, 0.8333, 0.4956], ["Ga", 0.0, 0.0, 0.4956], ["Ga", 0.1667, 0.3333, 0.4956], ["Ga", 0.3333, 0.6667, 0.4956], ["Ga", 0.3333, 0.1667, 0.4956], ["Ga", 0.5, 0.5, 0.4956], ["Ga", 0.6667, 0.8333, 0.4956], ["Ga", 0.5, 0.0, 0.4956], ["Ga", 0.6667, 0.3333, 0.4956], ["Ga", 0.8333, 0.6667, 0.4956], ["Ga", 0.8333, 0.1667, 0.4956], ["N", 0.1667, 0.6667, 0.4818], ["N", 0.3333, 1.0, 0.4818], ["N", 0.1667, 0.1667, 0.4818], ["N", 0.3333, 0.5, 0.4818], ["N", 0.5, 0.8333, 0.4818], ["N", 0.5, 0.3333, 0.4818], ["N", 0.6667, 0.6667, 0.4818], ["N", 0.8333, 1.0, 0.4818], ["N", 0.6667, 0.1667, 0.4818], ["N", 0.8333, 0.5, 0.4818], ["N", 0.0, 0.8333, 0.4818], ["N", 1.0, 0.3333, 0.4818], ["Ga", 0.1667, 0.6667, 0.4393], ["Ga", 0.3333, 1.0, 0.4393], ["Ga", 0.1667, 0.1667, 0.4393], ["Ga", 0.3333, 0.5, 0.4393], ["Ga", 0.5, 0.8333, 0.4393], ["Ga", 0.5, 0.3333, 0.4393], ["Ga", 0.6667, 0.6667, 0.4393], ["Ga", 0.8333, 1.0, 0.4393], ["Ga", 0.6667, 0.1667, 0.4393], ["Ga", 0.8333, 0.5, 0.4393], ["Ga", 0.0, 0.8333, 0.4393], ["Ga", 1.0, 0.3333, 0.4393], ["N", 0.0, 0.5, 0.4255], ["N", 0.1667, 0.8333, 0.4255], ["N", 0.0, 0.0, 0.4255], ["N", 0.1667, 0.3333, 0.4255], ["N", 0.3333, 0.6667, 0.4255], ["N", 0.3333, 0.1667, 0.4255], ["N", 0.5, 0.5, 0.4255], ["N", 0.6667, 0.8333, 0.4255], ["N", 0.5, 0.0, 0.4255], ["N", 0.6667, 0.3333, 0.4255], ["N", 0.8333, 0.6667, 0.4255], ["N", 0.8333, 0.1667, 0.4255], ["Ga", 0.0, 0.5, 0.383], ["Ga", 0.1667, 0.8333, 0.383], ["Ga", 0.0, 0.0, 0.383], ["Ga", 0.1667, 0.3333, 0.383], ["Ga", 0.3333, 0.6667, 0.383], ["Ga", 0.3333, 0.1667, 0.383], ["Ga", 0.5, 0.5, 0.383], ["Ga", 0.6667, 0.8333, 0.383], ["Ga", 0.5, 0.0, 0.383], ["Ga", 0.6667, 0.3333, 0.383], ["Ga", 0.8333, 0.6667, 0.383], ["Ga", 0.8333, 0.1667, 0.383], ["N", 0.1667, 0.6667, 0.3692], ["N", 0.3333, 1.0, 0.3692], ["N", 0.1667, 0.1667, 0.3692], ["N", 0.3333, 0.5, 0.3692], ["N", 0.5, 0.8333, 0.3692], ["N", 0.5, 0.3333, 0.3692], ["N", 0.6667, 0.6667, 0.3692], ["N", 0.8333, 1.0, 0.3692], ["N", 0.6667, 0.1667, 0.3692], ["N", 0.8333, 0.5, 0.3692], ["N", 0.0, 0.8333, 0.3692], ["N", 1.0, 0.3333, 0.3692], ["H", 0.3333, 1.0, 0.347], ["H", 0.1667, 0.1667, 0.347], ["H", 0.3333, 0.5, 0.347], ["H", 0.5, 0.8333, 0.347], ["H", 0.6667, 0.6667, 0.347], ["H", 0.6667, 0.1667, 0.347], ["H", 0.8333, 0.5, 0.347], ["H", 0.0, 0.8333, 0.347], ["H", 1.0, 0.3333, 0.347], ["Ga", 0.0029, 0.492, 0.9976], ["Ga", 0.1585, 0.829, 0.9977], ["Ga", 0.0079, 0.0113, 0.0021], ["Ga", 0.1689, 0.3335, 0.0026], ["Ga", 0.3409, 0.6706, 0.9995], ["Ga", 0.3355, 0.1593, 0.9996], ["Ga", 0.4869, 0.4883, 0.9993], ["Ga", 0.6671, 0.8302, 0.0097], ["Ga", 0.4953, 0.0028, 0.9965], ["Ga", 0.6647, 0.3374, 0.9978], ["Ga", 0.8329, 0.6661, 0.9977], ["Ga", 0.8152, 0.1582, 0.0016], ["N", 0.1671, 0.6644, 0.0116], ["N", 0.3272, 0.9889, 0.0135], ["N", 0.176, 0.1705, 0.0158], ["N", 0.3333, 0.504, 0.0154], ["N", 0.504, 0.8408, 0.014], ["N", 0.4984, 0.3302, 0.0142], ["N", 0.6619, 0.6587, 0.0128], ["N", 0.8332, 0.9998, 0.0152], ["N", 0.6551, 0.1675, 0.0141], ["N", 0.8386, 0.5023, 0.0119], ["N", 0.9954, 0.8343, 0.0132], ["N", 0.9919, 0.3235, 0.0137], ["Ga", 0.1662, 0.6663, 0.055], ["Ga", 0.3326, 0.9985, 0.0556], ["Ga", 0.1693, 0.1678, 0.0571], ["Ga", 0.3341, 0.501, 0.0568], ["Ga", 0.4977, 0.835, 0.057], ["Ga", 0.4998, 0.3321, 0.0559], ["Ga", 0.6663, 0.6624, 0.0568], ["Ga", 0.8357, 0.0024, 0.0579], ["Ga", 0.6639, 0.1669, 0.056], ["Ga", 0.8342, 0.4995, 0.055], ["Ga", 0.9999, 0.8329, 0.0558], ["Ga", 0.999, 0.3329, 0.0562], ["N", 0.0, 0.5, 0.0702], ["N", 0.1667, 0.8333, 0.0702], ["N", 0.0, 0.0, 0.0702], ["N", 0.1667, 0.3333, 0.0702], ["N", 0.3333, 0.6667, 0.0702], ["N", 0.3333, 0.1667, 0.0702], ["N", 0.5, 0.5, 0.0702], ["N", 0.6667, 0.8333, 0.0702], ["N", 0.5, 0.0, 0.0702], ["N", 0.6667, 0.3333, 0.0702], ["N", 0.8333, 0.6667, 0.0702], ["N", 0.8333, 0.1667, 0.0702], ["Ga", 0.0, 0.5, 0.1126], ["Ga", 0.1667, 0.8333, 0.1126], ["Ga", 0.0, 0.0, 0.1126], ["Ga", 0.1667, 0.3333, 0.1126], ["Ga", 0.3333, 0.6667, 0.1126], ["Ga", 0.3333, 0.1667, 0.1126], ["Ga", 0.5, 0.5, 0.1126], ["Ga", 0.6667, 0.8333, 0.1126], ["Ga", 0.5, 0.0, 0.1126], ["Ga", 0.6667, 0.3333, 0.1126], ["Ga", 0.8333, 0.6667, 0.1126], ["Ga", 0.8333, 0.1667, 0.1126], ["N", 0.1667, 0.6667, 0.1265], ["N", 0.3333, 1.0, 0.1265], ["N", 0.1667, 0.1667, 0.1265], ["N", 0.3333, 0.5, 0.1265], ["N", 0.5, 0.8333, 0.1265], ["N", 0.5, 0.3333, 0.1265], ["N", 0.6667, 0.6667, 0.1265], ["N", 0.8333, 1.0, 0.1265], ["N", 0.6667, 0.1667, 0.1265], ["N", 0.8333, 0.5, 0.1265], ["N", 0.0, 0.8333, 0.1265], ["N", 1.0, 0.3333, 0.1265], ["Ga", 0.1667, 0.6667, 0.1689], ["Ga", 0.3333, 1.0, 0.1689], ["Ga", 0.1667, 0.1667, 0.1689], ["Ga", 0.3333, 0.5, 0.1689], ["Ga", 0.5, 0.8333, 0.1689], ["Ga", 0.5, 0.3333, 0.1689], ["Ga", 0.6667, 0.6667, 0.1689], ["Ga", 0.8333, 1.0, 0.1689], ["Ga", 0.6667, 0.1667, 0.1689], ["Ga", 0.8333, 0.5, 0.1689], ["Ga", 0.0, 0.8333, 0.1689], ["Ga", 1.0, 0.3333, 0.1689], ["N", 0.0, 0.5, 0.1828], ["N", 0.1667, 0.8333, 0.1828], ["N", 0.0, 0.0, 0.1828], ["N", 0.1667, 0.3333, 0.1828], ["N", 0.3333, 0.6667, 0.1828], ["N", 0.3333, 0.1667, 0.1828], ["N", 0.5, 0.5, 0.1828], ["N", 0.6667, 0.8333, 0.1828], ["N", 0.5, 0.0, 0.1828], ["N", 0.6667, 0.3333, 0.1828], ["N", 0.8333, 0.6667, 0.1828], ["N", 0.8333, 0.1667, 0.1828], ["Ga", 0.0, 0.5, 0.2252], ["Ga", 0.1667, 0.8333, 0.2252], ["Ga", 0.0, 0.0, 0.2252], ["Ga", 0.1667, 0.3333, 0.2252], ["Ga", 0.3333, 0.6667, 0.2252], ["Ga", 0.3333, 0.1667, 0.2252], ["Ga", 0.5, 0.5, 0.2252], ["Ga", 0.6667, 0.8333, 0.2252], ["Ga", 0.5, 0.0, 0.2252], ["Ga", 0.6667, 0.3333, 0.2252], ["Ga", 0.8333, 0.6667, 0.2252], ["Ga", 0.8333, 0.1667, 0.2252], ["N", 0.1667, 0.6667, 0.2391], ["N", 0.3333, 1.0, 0.2391], ["N", 0.1667, 0.1667, 0.2391], ["N", 0.3333, 0.5, 0.2391], ["N", 0.5, 0.8333, 0.2391], ["N", 0.5, 0.3333, 0.2391], ["N", 0.6667, 0.6667, 0.2391], ["N", 0.8333, 1.0, 0.2391], ["N", 0.6667, 0.1667, 0.2391], ["N", 0.8333, 0.5, 0.2391], ["N", 0.0, 0.8333, 0.2391], ["N", 1.0, 0.3333, 0.2391], ["H", 0.3333, 1.0, 0.2612], ["H", 0.1667, 0.1667, 0.2612], ["H", 0.3333, 0.5, 0.2612], ["H", 0.5, 0.8333, 0.2612], ["H", 0.6667, 0.6667, 0.2612], ["H", 0.6667, 0.1667, 0.2612], ["H", 0.8333, 0.5, 0.2612], ["H", 0.0, 0.8333, 0.2612], ["H", 1.0, 0.3333, 0.2612], ["O", 0.2721, 0.3366, 0.7119], ["Y", 0.5985, 0.8717, 0.9393], ["O", 0.2003, 0.6987, 0.9157], ["O", 0.6401, 0.3353, 0.7023], ["Y", 0.9645, 0.2092, 0.9421], ["Y", 0.4598, 0.2939, 0.7323], ["O", 0.2717, 0.6561, 0.7064], ["O", 0.3391, 0.1239, 0.9606], ["Y", 0.4908, 0.8201, 0.6797], ["Y", 0.4342, 0.005, 0.7598], ["O", 0.164, 0.0321, 0.9107], ["O", 0.6768, 0.8422, 0.6523], ["Y", 0.1944, 0.1769, 0.6736], ["O", 0.8201, 0.6694, 0.6488], ["Y", 0.7992, 0.0271, 0.8811], ["O", 0.5876, 0.7224, 0.8185], ["O", 0.989, 0.5639, 0.7778], ["Hf", 0.2164, 0.6816, 0.87], ["Y", 0.9671, 0.8921, 0.9351], ["O", 0.5775, 0.7409, 0.7148], ["O", 0.512, 0.9909, 0.6489], ["O", 0.3636, 0.2094, 0.6451], ["O", 0.3412, 0.1151, 0.7008], ["Y", 0.1621, 0.8949, 0.7034], ["O", 0.2853, 0.553, 0.8841], ["O", 0.2628, 0.8847, 0.8731], ["Y", 0.8734, 0.3227, 0.8601], ["O", 0.5816, 0.9643, 0.9002], ["O", 0.7111, 0.0905, 0.8444], ["O", 0.2749, 0.1699, 0.8527], ["O", 0.6706, 0.592, 0.8591], ["Y", 0.5085, 0.1666, 0.6694], ["O", 0.0067, 0.2292, 0.8531], ["Y", 0.651, 0.2004, 0.9281], ["O", 0.9692, 0.7211, 0.8357], ["O", 0.3583, 0.5908, 0.7846], ["Y", 0.5159, 0.3387, 0.8612], ["O", 0.1045, 0.9581, 0.8114], ["O", 0.9433, 0.4196, 0.7029], ["O", 0.0304, 0.0662, 0.9642], ["Y", 0.9714, 0.6013, 0.9304], ["O", 0.7177, 0.5858, 0.7929], ["Hf", 0.4287, 0.7665, 0.8084], ["O", 0.7665, 0.4722, 0.9052], ["Y", 0.0836, 0.2018, 0.7417], ["O", 0.8664, 0.1284, 0.7358], ["Y", 0.2179, 0.3283, 0.8689], ["Y", 0.3644, 0.5558, 0.7353], ["Y", 0.7527, 0.236, 0.7243], ["O", 0.4849, 0.9889, 0.9556], ["O", 0.1169, 0.8156, 0.9578], ["O", 0.1112, 0.2367, 0.7902], ["Y", 0.2461, 0.5337, 0.9332], ["O", 0.7611, 0.1196, 0.9631], ["O", 0.8872, 0.9413, 0.8503], ["Hf", 0.8478, 0.5968, 0.8679], ["O", 0.1769, 0.8718, 0.6552], ["O", 0.1316, 0.4333, 0.7479], ["Y", 0.1011, 0.9483, 0.8627], ["O", 0.589, 0.6976, 0.9141], ["O", 0.3696, 0.9248, 0.807], ["O", 0.8956, 0.3152, 0.8085], ["O", 0.5384, 0.8869, 0.7743], ["O", 0.1372, 0.3008, 0.9115], ["Y", 0.7487, 0.4016, 0.7961], ["Y", 0.4935, 0.0092, 0.86], ["O", 0.0014, 0.5165, 0.6465], ["Y", 0.0673, 0.5978, 0.7333], ["O", 0.3417, 0.6569, 0.6488], ["O", 0.4314, 0.3962, 0.8992], ["O", 0.631, 0.2426, 0.7608], ["O", 0.6711, 0.3585, 0.9585], ["O", 0.4345, 0.7873, 0.8533], ["Y", 0.698, 0.9136, 0.7454], ["O", 0.6834, 0.3342, 0.6453], ["Hf", 0.5139, 0.5184, 0.8002], ["O", 0.0011, 0.0159, 0.6479], ["Y", 0.8223, 0.7896, 0.8144], ["O", 0.2051, 0.6486, 0.823], ["O", 0.398, 0.6938, 0.9613], ["Y", 0.1511, 0.4974, 0.6721], ["O", 0.5142, 0.1725, 0.89], ["Y", 0.1128, 0.4531, 0.7939], ["O", 0.8264, 0.6753, 0.9569], ["O", 0.2127, 0.8269, 0.749], ["Y", 0.8949, 0.114, 0.8129], ["Y", 0.6248, 0.5274, 0.9305], ["O", 0.8349, 0.9382, 0.7825], ["O", 0.1607, 0.3312, 0.6487], ["Y", 0.2923, 0.9379, 0.9273], ["Y", 0.2842, 0.2522, 0.936], ["O", 0.9629, 0.6939, 0.7047], ["O", 0.3882, 0.4585, 0.8376], ["O", 0.0422, 0.0108, 0.7063], ["O", 0.1789, 0.3483, 0.9636], ["Y", 0.2669, 0.1705, 0.804], ["O", 0.7415, 0.4026, 0.8447], ["O", 0.9558, 0.7575, 0.8969], ["O", 0.0217, 0.4711, 0.957], ["O", 0.4687, 0.4587, 0.7588], ["Y", 0.1326, 0.7841, 0.7984], ["Y", 0.5097, 0.6442, 0.8696], ["O", 0.8388, 0.229, 0.9041], ["O", 0.8304, 0.9726, 0.9239], ["O", 0.0094, 0.5414, 0.8741], ["O", 0.5063, 0.3309, 0.811], ["Y", 0.8599, 0.8475, 0.6748], ["Y", 0.8332, 0.5041, 0.6752], ["O", 0.3235, 0.1313, 0.7617], ["O", 0.5716, 0.0174, 0.716], ["O", 0.4568, 0.4484, 0.9606]]}, "structure_after_r2scan": {"lattice_angstrom": [[9.567, 5.524, 0.0], [-9.567, 5.524, 0.0], [0.0, 0.0, 46.129]], "sites_fractional": [["Ga", 0.0022, 0.5084, 0.608], ["Ga", 0.1694, 0.8418, 0.616], ["Ga", 0.0015, 0.0026, 0.6096], ["Ga", 0.1666, 0.3317, 0.6096], ["Ga", 0.3352, 0.6698, 0.6098], ["Ga", 0.3364, 0.1714, 0.6069], ["Ga", 0.5012, 0.5015, 0.6013], ["Ga", 0.6665, 0.8364, 0.6097], ["Ga", 0.5006, 0.9963, 0.6093], ["Ga", 0.673, 0.3381, 0.6069], ["Ga", 0.8345, 0.6694, 0.6102], ["Ga", 0.8343, 0.1685, 0.6013], ["N", 0.1715, 0.6761, 0.596], ["N", 0.3355, 0.0018, 0.5958], ["N", 0.1671, 0.1684, 0.5941], ["N", 0.332, 0.4997, 0.5946], ["N", 0.5011, 0.8328, 0.5943], ["N", 0.5053, 0.3372, 0.5927], ["N", 0.6683, 0.6705, 0.5945], ["N", 0.834, 0.0009, 0.594], ["N", 0.6658, 0.1656, 0.5936], ["N", 0.8363, 0.5063, 0.5936], ["N", 0.0025, 0.8356, 0.5963], ["N", 0.0024, 0.3376, 0.5946], ["Ga", 0.1681, 0.6702, 0.5535], ["Ga", 0.3322, 0.9982, 0.5534], ["Ga", 0.1662, 0.1665, 0.5523], ["Ga", 0.3315, 0.5004, 0.5518], ["Ga", 0.5, 0.8332, 0.5525], ["Ga", 0.5004, 0.3324, 0.5508], ["Ga", 0.6692, 0.669, 0.5518], ["Ga", 0.8338, 0.9984, 0.5516], ["Ga", 0.6645, 0.1657, 0.5513], ["Ga", 0.8342, 0.5018, 0.552], ["Ga", 0.0019, 0.8335, 0.5537], ["Ga", 0.002, 0.3358, 0.5516], ["N", 0.0, 0.5, 0.5381], ["N", 0.1667, 0.8333, 0.5381], ["N", 0.0, 0.0, 0.5381], ["N", 0.1667, 0.3333, 0.5381], ["N", 0.3333, 0.6667, 0.5381], ["N", 0.3333, 0.1667, 0.5381], ["N", 0.5, 0.5, 0.5381], ["N", 0.6667, 0.8333, 0.5381], ["N", 0.5, 0.0, 0.5381], ["N", 0.6667, 0.3333, 0.5381], ["N", 0.8333, 0.6667, 0.5381], ["N", 0.8333, 0.1667, 0.5381], ["Ga", 0.0, 0.5, 0.4956], ["Ga", 0.1667, 0.8333, 0.4956], ["Ga", 0.0, 0.0, 0.4956], ["Ga", 0.1667, 0.3333, 0.4956], ["Ga", 0.3333, 0.6667, 0.4956], ["Ga", 0.3333, 0.1667, 0.4956], ["Ga", 0.5, 0.5, 0.4956], ["Ga", 0.6667, 0.8333, 0.4956], ["Ga", 0.5, 0.0, 0.4956], ["Ga", 0.6667, 0.3333, 0.4956], ["Ga", 0.8333, 0.6667, 0.4956], ["Ga", 0.8333, 0.1667, 0.4956], ["N", 0.1667, 0.6667, 0.4818], ["N", 0.3333, 1.0, 0.4818], ["N", 0.1667, 0.1667, 0.4818], ["N", 0.3333, 0.5, 0.4818], ["N", 0.5, 0.8333, 0.4818], ["N", 0.5, 0.3333, 0.4818], ["N", 0.6667, 0.6667, 0.4818], ["N", 0.8333, 1.0, 0.4818], ["N", 0.6667, 0.1667, 0.4818], ["N", 0.8333, 0.5, 0.4818], ["N", 0.0, 0.8333, 0.4818], ["N", 1.0, 0.3333, 0.4818], ["Ga", 0.1667, 0.6667, 0.4393], ["Ga", 0.3333, 1.0, 0.4393], ["Ga", 0.1667, 0.1667, 0.4393], ["Ga", 0.3333, 0.5, 0.4393], ["Ga", 0.5, 0.8333, 0.4393], ["Ga", 0.5, 0.3333, 0.4393], ["Ga", 0.6667, 0.6667, 0.4393], ["Ga", 0.8333, 1.0, 0.4393], ["Ga", 0.6667, 0.1667, 0.4393], ["Ga", 0.8333, 0.5, 0.4393], ["Ga", 0.0, 0.8333, 0.4393], ["Ga", 1.0, 0.3333, 0.4393], ["N", 0.0, 0.5, 0.4255], ["N", 0.1667, 0.8333, 0.4255], ["N", 0.0, 0.0, 0.4255], ["N", 0.1667, 0.3333, 0.4255], ["N", 0.3333, 0.6667, 0.4255], ["N", 0.3333, 0.1667, 0.4255], ["N", 0.5, 0.5, 0.4255], ["N", 0.6667, 0.8333, 0.4255], ["N", 0.5, 0.0, 0.4255], ["N", 0.6667, 0.3333, 0.4255], ["N", 0.8333, 0.6667, 0.4255], ["N", 0.8333, 0.1667, 0.4255], ["Ga", 0.0, 0.5, 0.383], ["Ga", 0.1667, 0.8333, 0.383], ["Ga", 0.0, 0.0, 0.383], ["Ga", 0.1667, 0.3333, 0.383], ["Ga", 0.3333, 0.6667, 0.383], ["Ga", 0.3333, 0.1667, 0.383], ["Ga", 0.5, 0.5, 0.383], ["Ga", 0.6667, 0.8333, 0.383], ["Ga", 0.5, 0.0, 0.383], ["Ga", 0.6667, 0.3333, 0.383], ["Ga", 0.8333, 0.6667, 0.383], ["Ga", 0.8333, 0.1667, 0.383], ["N", 0.1667, 0.6667, 0.3692], ["N", 0.3333, 1.0, 0.3692], ["N", 0.1667, 0.1667, 0.3692], ["N", 0.3333, 0.5, 0.3692], ["N", 0.5, 0.8333, 0.3692], ["N", 0.5, 0.3333, 0.3692], ["N", 0.6667, 0.6667, 0.3692], ["N", 0.8333, 1.0, 0.3692], ["N", 0.6667, 0.1667, 0.3692], ["N", 0.8333, 0.5, 0.3692], ["N", 0.0, 0.8333, 0.3692], ["N", 1.0, 0.3333, 0.3692], ["H", 0.3333, 1.0, 0.347], ["H", 0.1667, 0.1667, 0.347], ["H", 0.3333, 0.5, 0.347], ["H", 0.5, 0.8333, 0.347], ["H", 0.6667, 0.6667, 0.347], ["H", 0.6667, 0.1667, 0.347], ["H", 0.8333, 0.5, 0.347], ["H", 0.0, 0.8333, 0.347], ["H", 1.0, 0.3333, 0.347], ["Ga", 0.9976, 0.4876, 0.9983], ["Ga", 0.1598, 0.8269, 0.9981], ["Ga", 0.0082, 0.0127, 0.0012], ["Ga", 0.1726, 0.3355, 0.0005], ["Ga", 0.3406, 0.6725, 0.0007], ["Ga", 0.3359, 0.1577, 0.9998], ["Ga", 0.4902, 0.4906, 0.9989], ["Ga", 0.6659, 0.8294, 0.0101], ["Ga", 0.4973, 0.0028, 0.9969], ["Ga", 0.6627, 0.3361, 0.9978], ["Ga", 0.8328, 0.6645, 0.9976], ["Ga", 0.8177, 0.1571, 0.0008], ["N", 0.1644, 0.6609, 0.0122], ["N", 0.3284, 0.9877, 0.0139], ["N", 0.1766, 0.1721, 0.0151], ["N", 0.3337, 0.5035, 0.0148], ["N", 0.5046, 0.8423, 0.0153], ["N", 0.4971, 0.3301, 0.0141], ["N", 0.6632, 0.6592, 0.0132], ["N", 0.8338, 0.9987, 0.0151], ["N", 0.6586, 0.1683, 0.0137], ["N", 0.8356, 0.5001, 0.0124], ["N", 0.9968, 0.8352, 0.0126], ["N", 0.9955, 0.3214, 0.0134], ["Ga", 0.1657, 0.6659, 0.0552], ["Ga", 0.3327, 0.9981, 0.0557], ["Ga", 0.1694, 0.1685, 0.0566], ["Ga", 0.3335, 0.5002, 0.0564], ["Ga", 0.498, 0.8354, 0.0574], ["Ga", 0.4995, 0.3322, 0.0558], ["Ga", 0.6663, 0.6621, 0.0567], ["Ga", 0.836, 0.0026, 0.0576], ["Ga", 0.6643, 0.167, 0.0557], ["Ga", 0.8335, 0.4993, 0.0551], ["Ga", 0.9999, 0.8333, 0.0554], ["Ga", 0.9999, 0.3322, 0.0558], ["N", 0.0, 0.5, 0.0702], ["N", 0.1667, 0.8333, 0.0702], ["N", 0.0, 0.0, 0.0702], ["N", 0.1667, 0.3333, 0.0702], ["N", 0.3333, 0.6667, 0.0702], ["N", 0.3333, 0.1667, 0.0702], ["N", 0.5, 0.5, 0.0702], ["N", 0.6667, 0.8333, 0.0702], ["N", 0.5, 0.0, 0.0702], ["N", 0.6667, 0.3333, 0.0702], ["N", 0.8333, 0.6667, 0.0702], ["N", 0.8333, 0.1667, 0.0702], ["Ga", 0.0, 0.5, 0.1126], ["Ga", 0.1667, 0.8333, 0.1126], ["Ga", 0.0, 0.0, 0.1126], ["Ga", 0.1667, 0.3333, 0.1126], ["Ga", 0.3333, 0.6667, 0.1126], ["Ga", 0.3333, 0.1667, 0.1126], ["Ga", 0.5, 0.5, 0.1126], ["Ga", 0.6667, 0.8333, 0.1126], ["Ga", 0.5, 0.0, 0.1126], ["Ga", 0.6667, 0.3333, 0.1126], ["Ga", 0.8333, 0.6667, 0.1126], ["Ga", 0.8333, 0.1667, 0.1126], ["N", 0.1667, 0.6667, 0.1265], ["N", 0.3333, 1.0, 0.1265], ["N", 0.1667, 0.1667, 0.1265], ["N", 0.3333, 0.5, 0.1265], ["N", 0.5, 0.8333, 0.1265], ["N", 0.5, 0.3333, 0.1265], ["N", 0.6667, 0.6667, 0.1265], ["N", 0.8333, 1.0, 0.1265], ["N", 0.6667, 0.1667, 0.1265], ["N", 0.8333, 0.5, 0.1265], ["N", 0.0, 0.8333, 0.1265], ["N", 1.0, 0.3333, 0.1265], ["Ga", 0.1667, 0.6667, 0.1689], ["Ga", 0.3333, 1.0, 0.1689], ["Ga", 0.1667, 0.1667, 0.1689], ["Ga", 0.3333, 0.5, 0.1689], ["Ga", 0.5, 0.8333, 0.1689], ["Ga", 0.5, 0.3333, 0.1689], ["Ga", 0.6667, 0.6667, 0.1689], ["Ga", 0.8333, 1.0, 0.1689], ["Ga", 0.6667, 0.1667, 0.1689], ["Ga", 0.8333, 0.5, 0.1689], ["Ga", 0.0, 0.8333, 0.1689], ["Ga", 1.0, 0.3333, 0.1689], ["N", 0.0, 0.5, 0.1828], ["N", 0.1667, 0.8333, 0.1828], ["N", 0.0, 0.0, 0.1828], ["N", 0.1667, 0.3333, 0.1828], ["N", 0.3333, 0.6667, 0.1828], ["N", 0.3333, 0.1667, 0.1828], ["N", 0.5, 0.5, 0.1828], ["N", 0.6667, 0.8333, 0.1828], ["N", 0.5, 0.0, 0.1828], ["N", 0.6667, 0.3333, 0.1828], ["N", 0.8333, 0.6667, 0.1828], ["N", 0.8333, 0.1667, 0.1828], ["Ga", 0.0, 0.5, 0.2252], ["Ga", 0.1667, 0.8333, 0.2252], ["Ga", 0.0, 0.0, 0.2252], ["Ga", 0.1667, 0.3333, 0.2252], ["Ga", 0.3333, 0.6667, 0.2252], ["Ga", 0.3333, 0.1667, 0.2252], ["Ga", 0.5, 0.5, 0.2252], ["Ga", 0.6667, 0.8333, 0.2252], ["Ga", 0.5, 0.0, 0.2252], ["Ga", 0.6667, 0.3333, 0.2252], ["Ga", 0.8333, 0.6667, 0.2252], ["Ga", 0.8333, 0.1667, 0.2252], ["N", 0.1667, 0.6667, 0.2391], ["N", 0.3333, 1.0, 0.2391], ["N", 0.1667, 0.1667, 0.2391], ["N", 0.3333, 0.5, 0.2391], ["N", 0.5, 0.8333, 0.2391], ["N", 0.5, 0.3333, 0.2391], ["N", 0.6667, 0.6667, 0.2391], ["N", 0.8333, 1.0, 0.2391], ["N", 0.6667, 0.1667, 0.2391], ["N", 0.8333, 0.5, 0.2391], ["N", 0.0, 0.8333, 0.2391], ["N", 1.0, 0.3333, 0.2391], ["H", 0.3333, 1.0, 0.2612], ["H", 0.1667, 0.1667, 0.2612], ["H", 0.3333, 0.5, 0.2612], ["H", 0.5, 0.8333, 0.2612], ["H", 0.6667, 0.6667, 0.2612], ["H", 0.6667, 0.1667, 0.2612], ["H", 0.8333, 0.5, 0.2612], ["H", 0.0, 0.8333, 0.2612], ["H", 1.0, 0.3333, 0.2612], ["O", 0.2609, 0.3241, 0.714], ["Y", 0.6086, 0.8776, 0.9405], ["O", 0.2264, 0.6929, 0.9165], ["O", 0.6367, 0.3273, 0.7021], ["Y", 0.9774, 0.2317, 0.9422], ["Y", 0.4606, 0.2819, 0.7333], ["O", 0.2803, 0.6425, 0.7085], ["O", 0.3321, 0.1125, 0.9616], ["Y", 0.5045, 0.8236, 0.6784], ["Y", 0.429, 0.9825, 0.7586], ["O", 0.172, 0.0102, 0.9117], ["O", 0.674, 0.8439, 0.6488], ["Y", 0.1873, 0.1702, 0.6741], ["O", 0.8154, 0.6647, 0.6497], ["Y", 0.8265, 0.0337, 0.8847], ["O", 0.5938, 0.7139, 0.8199], ["O", 0.988, 0.5568, 0.7798], ["Hf", 0.2261, 0.6724, 0.8714], ["Y", 0.9728, 0.8811, 0.9366], ["O", 0.6562, 0.786, 0.7058], ["O", 0.514, 0.9917, 0.649], ["O", 0.3597, 0.2114, 0.6453], ["O", 0.337, 0.1085, 0.7009], ["Y", 0.1541, 0.8876, 0.7034], ["O", 0.2909, 0.5378, 0.8839], ["O", 0.2731, 0.8765, 0.8736], ["Y", 0.8733, 0.3191, 0.8593], ["O", 0.5973, 0.966, 0.9008], ["O", 0.7306, 0.0881, 0.8473], ["O", 0.2747, 0.1595, 0.8523], ["O", 0.6674, 0.5722, 0.8743], ["Y", 0.5021, 0.1643, 0.6688], ["O", 0.044, 0.2906, 0.8436], ["Y", 0.6647, 0.2102, 0.9273], ["O", 0.9681, 0.7181, 0.8384], ["O", 0.3488, 0.5553, 0.7895], ["Y", 0.5144, 0.3303, 0.8616], ["O", 0.1019, 0.9414, 0.8102], ["O", 0.9429, 0.412, 0.7034], ["O", 0.0321, 0.0678, 0.9631], ["Y", 0.9976, 0.5946, 0.9293], ["O", 0.7233, 0.5837, 0.7958], ["Hf", 0.4257, 0.7461, 0.8083], ["O", 0.7835, 0.4545, 0.9079], ["Y", 0.0737, 0.1847, 0.742], ["O", 0.8619, 0.1242, 0.736], ["Y", 0.2198, 0.3197, 0.8685], ["Y", 0.3426, 0.5296, 0.7394], ["Y", 0.7492, 0.2283, 0.7235], ["O", 0.4963, 0.9963, 0.9563], ["O", 0.1233, 0.8024, 0.9581], ["O", 0.1103, 0.2184, 0.7895], ["Y", 0.3344, 0.5483, 0.9329], ["O", 0.7716, 0.1144, 0.9621], ["O", 0.9094, 0.9592, 0.8497], ["Hf", 0.8531, 0.5883, 0.8704], ["O", 0.1782, 0.8747, 0.6551], ["O", 0.1244, 0.422, 0.751], ["Y", 0.1098, 0.9385, 0.8642], ["O", 0.5503, 0.6754, 0.9173], ["O", 0.379, 0.9099, 0.8058], ["O", 0.8719, 0.2937, 0.8054], ["O", 0.5066, 0.8268, 0.7686], ["O", 0.0932, 0.2157, 0.9061], ["Y", 0.7443, 0.3917, 0.7953], ["Y", 0.5082, 0.0013, 0.8612], ["O", 0.0022, 0.5148, 0.6471], ["Y", 0.065, 0.5873, 0.7349], ["O", 0.3423, 0.6592, 0.6491], ["O", 0.4133, 0.3746, 0.9021], ["O", 0.6254, 0.2331, 0.7596], ["O", 0.6509, 0.3483, 0.9587], ["O", 0.4389, 0.7792, 0.8535], ["Y", 0.7, 0.9094, 0.7439], ["O", 0.6819, 0.3313, 0.6454], ["Hf", 0.5178, 0.5089, 0.8005], ["O", 0.9948, 0.0171, 0.6486], ["Y", 0.838, 0.7947, 0.8135], ["O", 0.2069, 0.6383, 0.8242], ["O", 0.4084, 0.7106, 0.9639], ["Y", 0.1541, 0.4974, 0.6727], ["O", 0.5243, 0.1693, 0.8896], ["Y", 0.1019, 0.4325, 0.798], ["O", 0.8249, 0.6682, 0.9573], ["O", 0.2076, 0.8144, 0.7493], ["Y", 0.8956, 0.1089, 0.8133], ["Y", 0.6335, 0.5184, 0.9291], ["O", 0.8321, 0.9363, 0.7825], ["O", 0.1615, 0.3314, 0.6493], ["Y", 0.3033, 0.9261, 0.9283], ["Y", 0.2655, 0.2203, 0.9344], ["O", 0.9668, 0.6813, 0.706], ["O", 0.4133, 0.4535, 0.8411], ["O", 0.0368, 0.0031, 0.7072], ["O", 0.1911, 0.355, 0.9603], ["Y", 0.2633, 0.1535, 0.8033], ["O", 0.7441, 0.4039, 0.845], ["O", 0.9619, 0.7478, 0.8988], ["O", 0.988, 0.4427, 0.9592], ["O", 0.4847, 0.4621, 0.7576], ["Y", 0.1345, 0.77, 0.7992], ["Y", 0.5169, 0.6413, 0.8695], ["O", 0.8514, 0.2316, 0.9036], ["O", 0.8159, 0.9304, 0.9237], ["O", 0.0171, 0.5391, 0.8763], ["O", 0.5071, 0.3209, 0.8103], ["Y", 0.84, 0.842, 0.6759], ["Y", 0.8326, 0.5, 0.6758], ["O", 0.3252, 0.1149, 0.762], ["O", 0.5697, 0.0037, 0.7168], ["O", 0.4655, 0.4674, 0.9599]]}, "definitions": "The barrier for holes is the channel's valence edge less the insulator's, and that for electrons is the insulator's conduction edge less the channel's. By our own rule, the glass's valence edge passes over one filled level for every 20 anions, which in oxides usually puts it 0.2 to 0.7 eV under the highest, and with nitrogen can put it further. Its conduction edge passes over up to as many empty levels that are spread over fewer than ten atoms.", "run_times": ["r²SCAN and HSE06 on the channel's crystal (4 atoms): 11 s on 16 vCPUs (Intel Xeon).", "melt, quench and vibrations of the glass with PET-MAD, 6 runs (102 atoms): 1,525 to 1,653 s each on 4 vCPUs (AMD EPYC).", "r²SCAN relaxation of the glass in the DFT code, 6 runs (102 atoms): 103 to 610 s each on 16 vCPUs (AMD EPYC, Intel Xeon).", "levels of the glass in the DFT code, once with HSE06 and twice with dielectric-dependent PBE0, 6 runs (102 atoms): 237 to 523 s each on 16 vCPUs (AMD EPYC).", "melt and quench of the insulator on the channel with PET-MAD, 10 runs (279 atoms): 675 to 1,800 s each on 16 vCPUs (AMD EPYC, Intel Xeon).", "r²SCAN relaxation of the stack in the DFT code, 10 runs (369 atoms): 361 to 795 s each on 16 vCPUs (AMD EPYC, Intel Xeon)."]}